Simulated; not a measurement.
{"formula": "Hf3Zr3Pt4", "space_group": "Pm", "property": "orbital make-up of the electronic states", "method": {"name": "r²SCAN, with Löwdin's projections of the states", "program": "our DFT code", "known_error": "In our tests on 61 crystals, our DFT code and VASP agreed within 0.05 eV on a centre and 1 point on a share nine times in ten, but another choice of orbitals often changes a share by 10 to 60% of itself, and typically moves a centre by 0.1 eV, or by 0.3 for an early metal's d and 0.7 for a metal's p."}, "notes": ["Our DFT code projects the states on free atoms' orbitals, made orthogonal by Löwdin's method, and our own script averages over energy, so counts and shares are approximate.", "A shell's centre is the mean energy of the middle 80% of its filled states, over all its element's atoms, and its marks are the means around their 10% and 90% points. Its count includes its share of the bonds, so a formally empty shell has one too.", "Energies are from the Fermi level, and states are counted down to −12 eV, or −17 for Hf 5d and Zr 4d. A shell may have gaps between its marks, so its centre is a mean and needn't be a level. Weight in a distant band can pull a mark far out, and the centre too.", "Densities of states are of both spins, and are converged to about 5%, except beside narrow peaks and in dips. Those at the Fermi level are averaged over about 0.1 eV, so beside a steep edge they take in its tail.", "The rest of the states lies in shells that aren't named, such as most elements' outer s, or in no orbital, as between the atoms. Most metals' empty p shells aren't projected on, so their neighbours' counts and shares take in part of that weight.", "These states are calculated without spin–orbit coupling, which would split Hf 5d and Pt 5d."], "caution": "The crystal's structure or ground state is in some doubt; see the notes after the results.", "structure": {"cell": {"a": 6.584, "b": 4.192, "c": 7.242, "beta": 91.22}, "sites": [["Hf", "1a", 0, 0, 0], ["Hf", "1a", 0.494, 0, 0.5001], ["Hf", "1b", 0.6686, 0.5, 0.1696], ["Zr", "1b", 0.1656, 0.5, 0.3266], ["Zr", "1b", 0.3254, 0.5, 0.8269], ["Zr", "1b", 0.8239, 0.5, 0.6692], ["Pt", "1a", 0.1256, 0, 0.6418], ["Pt", "1a", 0.3743, 0, 0.1432], ["Pt", "1a", 0.6297, 0, 0.8574], ["Pt", "1a", 0.8589, 0, 0.3524]], "relaxed_in": "r²SCAN", "starting_structure": "a calculated one from the Alexandria database"}, "values": {"filled_shells": {"Hf 5d": {"electrons_per_atom": 3.0, "centre_eV": -2.47, "lower_mark_eV": -5.3, "upper_mark_eV": -0.3}, "Zr 4d": {"electrons_per_atom": 3.0, "centre_eV": -2.15, "lower_mark_eV": -5.2, "upper_mark_eV": -0.3}, "Pt 5d": {"electrons_per_atom": 8.8, "centre_eV": -4.26, "lower_mark_eV": -5.4, "upper_mark_eV": -2.7}}, "states_at_the_fermi_level_per_eV_per_atom": 0.93, "mean_states_per_eV_per_atom_in_ranges_from_the_fermi_level": {"−1.5 to 0 eV": 0.76, "−0.3 to 0 eV": 0.86, "0 to 0.3 eV": 0.96, "0 to 1.5 eV": 0.89}, "shares_at_the_fermi_level_percent": {"Zr 4d": 42, "Hf 5d": 32, "Pt 5d": 10, "the rest": 16}, "states_at_the_fermi_level_per_eV_per_atom_of_its_element": {"Hf 5d": 0.99, "Zr 4d": 1.31, "Pt 5d": 0.22}}, "ground_state": {"method": "r²SCAN", "program": "our DFT code", "energy_above_hull_meV_per_atom": 101, "magnetic_order": "none"}, "notes_on_the_results": {"notes": ["Within 1.5 eV of the Fermi level the density of states, per eV and atom and averaged over about 0.1 eV, is highest (1.14) at −0.40 eV. Within 1.5 eV of the Fermi level it is lowest (0.40) at −1.05 eV.", "The remaining notes are on the crystal's structure and ground state.", "Started from a learned potential's guess instead, DFT relaxes the crystal into another form, with space group Pm and 19.66 Å³ per atom, which is 32 meV per atom lower, and which the energy above the hull doesn't count."]}, "run_times": {"this_property": ["Our DFT code, r²SCAN single point with density of states (10 atoms, 270 k-points, 1,440-point k-mesh for the density of states): 2.0 min on 16 vCPUs (Intel Xeon)."]}}